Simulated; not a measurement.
{"formula": "C28H40NiO2P2", "space_group": "P-1", "property": "effective masses", "method": {"name": "r²SCAN+rVV10 without spin–orbit coupling or phonons, as the bare bands' conductivity masses, averaged over each edge's carriers at 300 K", "program": "The DFT code and BoltzTraP2 26.3.1"}, "notes": ["A carrier's mass is the harmonic mean over directions.", "The distance to the next band is the least at one k-point, among the states within 0.1 eV of the edge.", "A density-of-states mass gives the effective density of states at 300 K, and can lie under the conductivity mass where a band isn't parabolic.", "Values are capped at 50 mₑ. A heavier mass is only rough, and the interpolation's noise can make it far too light.", "Coordinates of k are in the reciprocal axes of the conventional cell.", "The remaining notes are on the crystal's structure and ground state.", "In a crystal of molecules, the gap in r²SCAN+rVV10 was typically 35 to 45% narrower than by G₀W₀ in our tests."], "caution": "Some of these results are doubtful; see the notes after them.", "values": {"electron_mass_mₑ": 15, "electron_masses_by_direction_mₑ": {"at 4° from b": 6.7, "at 21° from [1−11]": 22, "at 18° from the normal to the ab plane": "over 50"}, "electron_density_of_states_mass_mₑ": 9.6, "effective_density_of_conduction_states_at_300_K_per_cm3": 7.5e+20, "conduction_bottom_at": "zone-boundary point k = (0.5, 0, 0)", "distance_to_the_next_conduction_band_eV": 0.02, "hole_mass_mₑ": "over 50", "hole_masses_by_direction_mₑ": {"at 13° from b": "over 50", "at 22° from c": "over 50", "at 15° from the normal to the bc plane": "over 50"}, "hole_density_of_states_mass_mₑ": 20, "effective_density_of_valence_states_at_300_K_per_cm3": 2.2e+21, "valence_top_at": "zone-boundary point k = (0, 0, 0.5)", "distance_to_the_next_valence_band_eV": 0.19}, "structure": {"cell": {"a": 8.273, "b": 9.81, "c": 10.021, "alpha": 62.69, "beta": 66.18, "gamma": 81.35}, "sites": [["Ni", "1a", 0, 0, 0], ["H", "2i", 0.0138, 0.2806, 0.3227], ["H", "2i", 0.0095, 0.9908, 0.6327], ["H", "2i", 0.0989, 0.5759, 1.0125], ["H", "2i", 0.0941, 0.6804, 0.4091], ["H", "2i", 0.1895, 0.6817, 0.7046], ["H", "2i", 0.1852, 0.8118, 0.5128], ["H", "2i", 0.2449, 0.3309, 0.0317], ["H", "2i", 0.2529, 0.0829, 0.6535], ["H", "2i", 0.2452, 0.4993, 0.5876], ["H", "2i", 0.2711, 0.1084, 0.2725], ["H", "2i", 0.2945, 0.3056, 0.7797], ["H", "2i", 0.3438, 1.0161, 0.5021], ["H", "2i", 0.3507, 0.9025, 0.6967], ["H", "2i", 0.3234, -0.0113, 0.1722], ["H", "2i", 0.3529, 0.4959, 0.0667], ["H", "2i", 0.3666, 0.1177, 0.8656], ["H", "2i", 0.4562, 0.319, 0.5022], ["H", "2i", 0.474, 0.1382, 0.1059], ["H", "2i", 0.4906, 0.2775, 0.8185], ["H", "2i", 0.5084, 0.3171, 0.2407], ["C", "2i", 0.0816, 0.686, 0.0162], ["C", "2i", 0.0924, 0.9043, 0.6885], ["C", "2i", 0.1132, 0.7715, 0.6439], ["C", "2i", 0.1265, 0.7129, 0.12], ["C", "2i", 0.1846, 0.6, 0.3741], ["C", "2i", 0.2127, 0.5993, 0.2273], ["C", "2i", 0.2507, 0.217, 0.0348], ["C", "2i", 0.2704, 0.9814, 0.6318], ["C", "2i", 0.2699, 0.4983, 0.4732], ["C", "2i", 0.3281, 0.4949, 0.1819], ["C", "2i", 0.3335, 0.1063, 0.1544], ["C", "2i", 0.3573, 0.2309, 0.8639], ["C", "2i", 0.3871, 0.3963, 0.426], ["C", "2i", 0.4158, 0.3948, 0.2798], ["P", "2i", 0.0222, 0.1566, 0.0916], ["O", "2i", 0.0967, 0.8425, 0.1331]], "relaxed_in": "r²SCAN+rVV10", "starting_structure": "a measured one from the Crystallography Open Database"}, "ground_state": {"method": "r²SCAN+rVV10", "program": "dft", "energy_above_hull_meV_per_atom": 136, "magnetic_order": "none"}, "notes_on_the_results": {"notes": ["Electrons, whose edge lies at the zone-boundary point k = (0.5, 0, 0): 6.72 mₑ at 4° from b, 22.0 at 21° from [1−11] and 85 at 18° from the normal to the ab plane, with a harmonic mean of 14.5. Their density-of-states mass, with all bands and valleys, is 9.64 mₑ. At the edge's own wavevector, the next band lies 0.20 eV higher. Among the states within 0.1 eV of the edge, that vertical distance falls to about 0.02 eV.", "The valence band comes within 0.02 eV of its top at the zone-boundary point k = (0.5, 0, 0) too.", "Holes, whose edge lies at the zone-boundary point k = (0, 0, 0.5): 290 mₑ at 13° from b, 1000 at 22° from c and 2400 at 15° from the normal to the bc plane, with a harmonic mean of 620. Their band comes within 0.02 eV of that edge at the zone-boundary point k = (0.5, 0, 0), where the gap counts as direct. Their density-of-states mass, with all bands and valleys, is 19.8 mₑ. At the edge's own wavevector, the next band lies 0.21 eV lower. Among the states within 0.1 eV of the edge, that vertical distance falls to about 0.19 eV.", "HSE06 puts the conduction bottom at zone-boundary point k = (0, 0.5, 0.5), so the electrons' masses may differ from these.", "The remaining notes are on the crystal's structure and ground state.", "Its volume ends 6% smaller than in the measured structure from which it began. The calculation leaves out thermal and zero-point expansion."], "on_the_method": {"known_error": "We have no test on crystals of molecules or on bands as narrow as its electrons' and holes', whose masses depend strongly on the functional, and whose real carriers often hop as small polarons."}}, "run_times": {"this_property": ["r²SCAN+rVV10 single point with band energies, 5 runs (73 atoms, 18 k-points): from 11 s (bands at 42 k-points) to 34 s (bands at 320 k-points) on 16 vCPUs (AMD EPYC), summing to 1.9 min.", "BoltzTraP2, band interpolation and Boltzmann transport (73 atoms, 5 bands, 330 irreducible k-points): 3 s on 4 vCPUs (Intel Xeon).", "Together these used 31 vCPU-minutes."]}}